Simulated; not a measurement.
{"formula": "C18H10F2N2O", "space_group": "P-1", "property": "Bader charges", "method": {"name": "r²SCAN+rVV10, with Bader's analysis of the density", "program": "our DFT code", "known_error": "In our tests on over 100 crystals, our DFT code's and VASP's mean charges of an element differed by 0.01 e in the median, and by about 0.3 e at most, in perchlorates, where our DFT code's match a calculation with all the electrons."}, "notes": ["Sites are numbered by element in the order of the structure's list, and are given only where an element's atoms differ by 0.05 e or more.", "A Bader charge is not an oxidation state: in a salt it's usually smaller, and in an alloy it also counts how the atoms share the space.", "Our own script averages the atoms' charges, and gives any maximum of the density on a bond between two like atoms of a non-metal or metalloid to those atoms.", "The remaining notes are on the crystal's structure and ground state.", "In a crystal of molecules, the gap in r²SCAN+rVV10 was typically 35 to 45% narrower than by G₀W₀ in our tests."], "structure": {"cell": {"a": 7.546, "b": 9.427, "c": 10.085, "alpha": 105.23, "beta": 103.58, "gamma": 96.65}, "sites": [["C", "2i", 0.0109, 0.2885, 0.3136], ["C", "2i", 0.0215, 0.7485, 0.1421], ["C", "2i", 0.0494, 0.754, 0.2845], ["C", "2i", 0.0614, 0.8817, 0.1105], ["C", "2i", 0.1194, 0.8912, 0.3892], ["C", "2i", 0.1564, 0.0188, 0.3475], ["C", "2i", 0.179, 0.2985, 0.4248], ["C", "2i", 0.2107, 0.6797, 0.8433], ["C", "2i", 0.2362, 0.1686, 0.4519], ["C", "2i", 0.2736, 0.4383, 0.517], ["C", "2i", 0.2818, 0.792, 0.7926], ["C", "2i", 0.3279, 0.6361, 0.948], ["C", "2i", 0.3807, 0.19, 0.5742], ["C", "2i", 0.4231, 0.4565, 0.6337], ["C", "2i", 0.4189, 0.1844, 0.0616], ["C", "2i", 0.4654, 0.8618, 0.8352], ["C", "2i", 0.477, 0.3298, 0.6625], ["C", "2i", 0.4864, 0.2935, 0.0053], ["H", "2i", 0.0203, 0.6524, 0.3132], ["H", "2i", 0.0295, 0.3557, 0.944], ["H", "2i", 0.0398, 0.8815, 0], ["H", "2i", 0.1445, 0.8991, 0.501], ["H", "2i", 0.2767, 0.5505, 0.9906], ["H", "2i", 0.2731, 0.1338, 0.0244], ["H", "2i", 0.3909, 0.3235, 0.9232], ["H", "2i", 0.406, 0.6628, 0.2485], ["H", "2i", 0.4938, 0.568, 0.7006], ["H", "2i", 0.4831, 0.0533, 0.2078], ["O", "2i", 0.1392, 0.8132, 0.6928], ["N", "2i", 0.023, 0.6303, 0.7719], ["N", "2i", 0.1256, 0.0142, 0.2096], ["F", "2i", 0.216, 0.562, 0.4949], ["F", "2i", 0.4359, 0.0703, 0.6085]], "relaxed_in": "r²SCAN+rVV10", "starting_structure": "a measured one from the Crystallography Open Database"}, "values": {"mean_charges_e": {"C": 0.23, "H": 0.08, "O": -1.14, "N": -1.26, "F": -0.69}, "charges_of_unlike_sites_e": {"C1": 1.21, "C2": -0.05, "C3": -0.04, "C4": 0.56, "C5": -0.02, "C6": 0.57, "C7": 0.07, "C8": 0.42, "C9": 0.05, "C10": 0.52, "C11": 0.42, "C12": -0.02, "C13": 0.51, "C14": 0.03, "C15": -0.02, "C16": 0.03, "C17": 0.03, "C18": -0.04, "H1": 0.11, "H2": 0.06, "H3": 0.07, "H4": 0.1, "H5": 0.05, "H6": 0.07, "H7": 0.05, "H8": 0.1, "H9": 0.11, "H10": 0.11}, "mean_basin_volumes_Å3": {"C": 10.2, "H": 6.4, "O": 13.3, "N": 16.2, "F": 15.1}}, "ground_state": {"method": "r²SCAN+rVV10", "program": "our DFT code", "energy_above_hull_meV_per_atom": 324, "magnetic_order": "none"}, "notes_on_the_results": {"notes": ["The basins leave out 2% of the cell, where the density is under 0.001 electrons per bohr³.", "The remaining notes are on the crystal's structure and ground state.", "Its volume ends 7% smaller than in the measured structure from which it began. The calculation leaves out thermal and zero-point expansion."]}, "run_times": {"this_property": ["Our DFT code, r²SCAN+rVV10 single point with Bader charges (66 atoms, 60 k-points): 43 s on 16 vCPUs (AMD EPYC)."]}}